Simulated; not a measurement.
{"formula": "Ni2CuZn3", "space_group": "P4/mmm", "property": "surface energy and work function", "of": {"face": "(1 0 1)", "termination": "NiZn, with CuZn at 0.86 Å beneath it as cut"}, "method": {"name": "r²SCAN on a slab", "program": "dft", "known_error": "In our r²SCAN tests, work functions were 0.2 eV too low on average and up to 0.7 (37 faces of 16 crystals), and five elements' mean surface energies within 21% of measurement; compounds' are untested."}, "notes": ["The slab has no spin, so any moment that Ni would take up at the face is left out.", "The surface stress is rough: in our test on one face of a metal, it went from 0.8 to 1.9 N/m with the mesh and the thickness.", "The slab is bare and stoichiometric. A learned potential (PET-OMat) chose its cut and starting positions, from which r²SCAN relaxed it. A reconstruction may have been missed, and no other thickness was tried."], "structure": {"cell": {"a": 2.689, "c": 9.846}, "sites": [["Ni", "2g", 0, 0, 0.3377], ["Cu", "1a", 0, 0, 0], ["Zn", "1d", 0.5, 0.5, 0.5], ["Zn", "2h", 0.5, 0.5, 0.1757]], "relaxed_in": "r²SCAN", "starting_structure": "a calculated one from the Alexandria database", "slab": {"atoms": 30, "thickness_A": 13.0, "surface_cell": {"a": 2.69, "b": 10.21, "gamma": 90.0}}}, "values": {"surface_energy_J_per_m2": 1.81, "work_function_eV": 4.1, "tensile_surface_stress_averaged_over_directions_N_per_m": 1.6, "outer_atoms_move_out_from_slab_middle_A": {"Zn": -0.09, "Ni": -0.23}}, "ground_state": {"method": "r²SCAN", "program": "dft", "energy_above_hull_meV_per_atom": 3, "magnetic_order": "none"}, "notes_on_the_results": {"notes": ["The cut breaks 29.1 Ni–Zn (2.48 Å), 14.6 Cu–Zn (2.57 Å), 10.9 Zn–Zn (2.69 Å), 7.3 Ni–Ni (2.69 Å) and 3.6 Cu–Cu (2.69 Å) bonds per nm², for the two new faces together."]}, "run_times": {"this_property": ["The learned potential PET-OMat, first guess at the structure, which DFT may not use (6 atoms): 7 s on 4 vCPUs (AMD EPYC).", "The learned potential PET-OMat, screening and relaxations of candidate slabs, 3 runs (at most 112 atoms): from 35 s (1 face) to 3.0 min (14 faces) on 16 vCPUs, summing to 5.3 min.", "r²SCAN relaxation in a fixed cell, 5 runs (cell with vacuum): from 29 s (12 atoms, 196 k-points, 4 steps) to 2.5 min (60 atoms, 28 k-points, 5 steps) on 16 vCPUs (Intel Xeon), summing to 7.2 min.", "r²SCAN single point, 4 runs: from 28 s (6 atoms, 3,087 k-points) to 1.8 min (6 atoms, 3,150 k-points) on 4 vCPUs (Intel Xeon), summing to 5.0 min.", "r²SCAN single point, 5 runs: from 30 s (12 atoms, 1,575 k-points) to 1.8 min (60 atoms, 63 k-points, cell with vacuum) on 16 vCPUs (Intel Xeon), summing to 6.2 min.", "Together these used 5.3 vCPU-hours.", "These runs were for 5 cuts of its faces together."]}}